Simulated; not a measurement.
{"formula": "Rb3TcO3", "space_group": "Cmcm", "property": "magnetic ground state among collinear orders", "method": {"name": "r²SCAN", "program": "dft", "known_error": "On insulators without a U in our tests, it told rightly whether a magnet has a net moment or is an antiferromagnet in 124 of 135, missed measured ordered moments by 0.4 μB on average, and gave an order to 9 of 22 that really have none. Its competing phases and elements may have used any of our builds. Put on one zero, their energies agreed within 0.13 meV per atom in nine of ten, but about one magnetic run in fifty ended in another state."}, "notes": ["The moments are spins alone, and a site's is that within a sphere whose radius is about 0.4 of its atom's shortest bond. That holds only a third to three quarters of a 4d or 5d ion's spin.", "A label such as O2 counts that element's sites, in the structure's order."], "caution": "Some of these results are doubtful; see the notes after them.", "values": {"magnetic_order": "antiferromagnetic", "kind_of_order_is_decided_in_this_method": true, "net_moment_μB_per_formula_unit": 0.0, "site_moments_μB": {"Tc": [0.9, -0.9], "O2": [0.11, -0.11], "O1": [0.1, -0.1]}, "list_of_orders": [{"order": "the ground state's order (spins opposed in all of the Tc–Tc pairs at 5.62 Å and all at 5.65 Å)", "energy_meV_per_magnetic_atom": -2.2}, {"order": "spins opposed in none of the Tc–Tc pairs at 5.62 Å and all at 5.65 Å", "energy_meV_per_magnetic_atom": -1.5}, {"order": "spins opposed in all of the Tc–Tc pairs at 5.62 Å and half at 5.65 Å", "energy_meV_per_magnetic_atom": -1.2}, {"order": "spins opposed in none of the Tc–Tc pairs at 5.62 Å and half at 5.65 Å", "energy_meV_per_magnetic_atom": -1.2}, {"order": "parallel spins", "energy_meV_per_magnetic_atom": 0}]}, "structure": {"cell": {"a": 9.413, "b": 11.673, "c": 5.889}, "sites": [["Rb", "4c", 0, 0.1071, 0.25], ["Rb", "8g", 0.1995, 0.3879, 0.25], ["Tc", "4c", 0, 0.705, 0.25], ["O", "4c", 0, 0.8627, 0.25], ["O", "8g", 0.1714, 0.6307, 0.25]], "relaxed_in": "r²SCAN", "starting_structure": "a calculated one from the Alexandria database"}, "ground_state": {"method": "r²SCAN", "program": "dft", "energy_above_hull_meV_per_atom": 0}, "notes_on_the_results": {"notes": ["By their coarse meshes of k-points, the list's energies can be several meV off.", "The crystal's relaxation began in space group P2_1/m with 14 atoms in the primitive cell, and ended within 0.03 Å of the higher symmetry of space group Cmcm.", "Spins are opposed in all of the Tc–Tc pairs at 5.62 Å and in all at 5.65 Å. The spins form alternating (110) layers, 3.0 to 4.3 Å apart.", "This is the lowest state found from eight collinear starts. The list's distances and energies, per Tc, are from rougher runs with fewer k-points, on the structure relaxed from parallel spins. With the two compared states relaxed and with the full k-points, this state lies 2.2 meV per Tc below parallel spins. The list leaves out further states, from −1.1 up.", "Without a U, the gap in r²SCAN of a compound with moments on an open d shell can be several times too narrow."]}}